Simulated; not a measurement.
{"molecule": "CF3NF2", "what": "The cross section and rate for the ionisation of pentafluoromethylamine by electrons, with its polarisability, in the gas", "formula": "CF5N", "smiles": "FC(F)(F)N(F)F", "about": "Each species is calculated as one molecule in vacuum, in its lowest form found. Molecules are chosen to fill series, and some have never been made.", "series": ["The ions of the trifluoromethyl compounds CF3X, in the gas"], "method": {"structure": "The lowest form found of the neutral, a singlet, from starts that the learned potential OrbMol-v2 proposed. It was relaxed in ωB97X-D3(BJ), in PySCF.", "cross_section": "The binary-encounter-Bethe (BEB) model of Kim and Rudd (Phys. Rev. A 50, 3954), a formula with no fitted constant, on the binding and kinetic energies of Hartree–Fock orbitals from PySCF 2.15.1. Those are in def2-TZVP. The level with the largest share (100%) of the orbital that ωB97X-D3(BJ)'s ion lacks is moved to ωB97M-V's vertical ionisation energy, as is any that lies above that, and the others keep Hartree–Fock's energies, which are often too deep. The rates depend strongly on those levels, so they're rougher than the peak. It's the total over all the ions that a collision gives, but leaves out excitation followed by autoionisation. Orbitals of like energies are listed together.", "on_G₀W₀'s_levels": "The same sum, on ωB97X-D3(BJ)'s orbitals in that basis, with their binding energies from PySCF's G₀W₀ (density-fitted, by analytic continuation), and with no level moved. Each estimates a band of the photoelectron spectrum, without spin–orbit coupling, though beyond about 20 eV a real band often breaks up into satellites. Levels that DFT puts deeper than 40 eV only keep DFT's energies, and are marked so. A level's make-up is Löwdin's, in the free atoms' orbitals.", "dipole_and_polarisability": "ωB97M-V without its VV10 term, in PySCF, with all electrons in x2c-TZVPPall and diffuse functions. The polarisability is the electronic part alone, from the dipole in small static fields."}, "checks_against_measurements": ["On 13 measured peak cross sections of main-group molecules (etchants, CO2 and halides of Si, Ga, Ge and Sn), BEB on Hartree–Fock's levels is off by a mean of 1.54 Å² (20.6%), and it misses the limits that were set beforehand (20% in values, 50% in their differences, and 85% of those with the right sign). Its mean signed error is -9.8%, and its largest is 3.71 Å². Its differences between related molecules are 38% off, and 10 of the 11 that are clearly not zero have the right sign. On those 13, BEB on G₀W₀'s levels is off by 22.7%, and misses the limits too. On 7 more (alcohols, oxides of nitrogen and C2H2), which are too few to judge, the two are off by 12.5% and 20.6%, or 16.1% and 19.5% with a rough value for SiMe4.", "The rates, and the cross sections away from the peak, aren't checked.", "On 240 measured photoelectron bands up to 20 eV, of 50 small closed-shell molecules with no metal (matched in order), G₀W₀ is off by a mean of 0.24 eV (1.6%) and at most 1.0 eV, which passes the limit of 3% that was set beforehand. On 58 measured first bands of closed shells, many with heavy atoms, G₀W₀ is off by a mean of 0.15 eV (1.3%) and at most 0.5 eV, which passes the limit of 3% that was set beforehand. Radicals' aren't checked.", "On 16 measured polarisabilities (of hydrides, halides, three metallocenes and OsO4), ωB97M-V is off by a mean of 0.31 Å³ (3.6%), which passes the limit of 6% that was set beforehand, as do its trends. Its mean signed error is -2.2%, and its largest is 0.93 Å³. Its differences between related molecules are 11% off, and 23 of the 23 that are clearly not zero have the right sign."], "vertical_ionisation_energy_eV": {"ωB97M-V": 12.53, "PBE0-D3(BJ)": 12.37, "r²SCAN-D4": 12.05, "B2GP-PLYP-D3(BJ)": 12.6, "CCSD(T)": 12.65}, "Hartree–Fock_orbitals_[binding_eV,kinetic_eV,electrons]": [[14.5, 75.1, 2, "moved to the ionisation energy"], [17.7, 84.9, 2], [18.4, 94.8, 2], [19.1, 93.8, 4], [19.3, 92.1, 2], [19.8, 88.9, 2], [20.4, 86.3, 6], [22.0, 75.8, 4], [24.1, 75.2, 4], [24.3, 66.9, 2], [27.0, 83.5, 2], [32.7, 75.7, 2], [44.8, 106.9, 2], [45.9, 104.5, 4], [47.2, 93.6, 2], [48.7, 88.5, 2], [315.2, 436.5, 2], [430.4, 602.5, 2], [717.9, 1013.4, 10]], "BEB_cross_section_Å²": {"15 eV": 0.112, "20 eV": 0.43, "30 eV": 2.36, "50 eV": 5.09, "70 eV": 6.45, "100 eV": 7.22, "200 eV": 6.96, "500 eV": 4.77, "1000 eV": 3.08}, "its_peak": {"eV": 128, "Å²": 7.37}, "BEB_rate_coefficient_for_Maxwellian_electrons_m³_per_s": {"kT = 2 eV": {"value": 1.5e-17, "with_the_methods'_highest_and_lowest_ionisation_energies": [1.4e-17, 2e-17]}, "kT = 3 eV": {"value": 2.1e-16, "with_the_methods'_highest_and_lowest_ionisation_energies": [2.1e-16, 2.5e-16]}, "kT = 5 eV": {"value": 2.5e-15, "with_the_methods'_highest_and_lowest_ionisation_energies": [2.5e-15, 2.7e-15]}, "kT = 10 eV": {"value": 2.3e-14, "with_the_methods'_highest_and_lowest_ionisation_energies": [2.3e-14, 2.4e-14]}}, "on_G₀W₀'s_levels": {"G₀W₀_levels_[binding_eV,kinetic_eV,electrons,make-up]": [[12.8, 79.0, 2, "45% N 2p, 42% F 2p"], [16.0, 93.1, 4, "91% F 2p"], [16.6, 95.0, 4, "100% F 2p"], [17.0, 92.9, 2, "98% F 2p"], [17.4, 89.4, 2, "99% F 2p"], [18.0, 86.2, 6, "96% F 2p"], [19.3, 71.1, 2, "73% F 2p, 22% N 2p"], [20.4, 81.0, 2, "73% F 2p"], [21.9, 76.6, 4, "70% F 2p"], [22.1, 67.6, 2, "57% F 2p"], [24.4, 87.5, 2, "59% F 2p, 21% F 2s"], [28.8, 79.3, 2, "28% N 2s, 26% F 2s"], [39.3, 106.3, 4, "83% F 2s"], [39.8, 104.2, 2, "79% F 2s"], [41.1, 86.0, 2, "64% F 2s, 21% C 2s", "DFT's"], [41.2, 92.3, 2, "68% F 2s"], [288.3, 435.9, 2, "100% C 1s", "DFT's"], [398.3, 601.7, 2, "100% N 1s", "DFT's"], [675.9, 1012.8, 10, "100% F 1s", "DFT's"]], "BEB_cross_section_Å²": {"15 eV": 0.0912, "20 eV": 0.825, "30 eV": 3.31, "50 eV": 6.41, "70 eV": 7.85, "100 eV": 8.61, "200 eV": 8.11, "500 eV": 5.47, "1000 eV": 3.51}, "its_peak": {"eV": 120, "Å²": 8.7}, "BEB_rate_coefficient_for_Maxwellian_electrons_m³_per_s": {"kT = 2 eV": 1.9e-17, "kT = 3 eV": 3e-16, "kT = 5 eV": 3.6e-15, "kT = 10 eV": 3.2e-14}, "agreement": "Its first level, at 12.79 eV, is 2% above ωB97M-V's vertical ionisation energy. Its peak is 18% above that on Hartree–Fock's levels, and its rate at kT = 3 eV is 42% above theirs."}, "in_ωB97M-V": {"dipole_moment_D": 0.52, "mean_polarisability_Å³": 4.56}, "atoms_in_ωB97X-D3(BJ)_Å": "F 0.000 0.000 0.000; C -0.068 0.429 -1.249; F -0.765 -0.426 -1.979; F -0.630 1.625 -1.283; N 1.271 0.559 -1.893; F 1.843 -0.680 -1.722; F 1.978 1.363 -1.029", "run_times": ["ωB97X-D3(BJ) relaxations of a neutral species, with its vibrations, and its single points in four functionals and with spin–orbit coupling, and its ions at that structure, its Hartree–Fock orbitals and its dipole in small fields, in PySCF (7 atoms): 405 s on 4 vCPUs (AMD EPYC).", "ωB97X-D3(BJ) single points of a neutral and its cation, with the neutral's Hartree–Fock orbitals and G0W0 levels, in PySCF (7 atoms): 29 s on 4 vCPUs (AMD EPYC)."]}